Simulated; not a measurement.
{"formula": "Pb2SBr2", "space_group": "Cmcm", "property": "effective masses", "method": {"name": "r²SCAN+rVV10 without spin–orbit coupling or phonons, as the bare bands' conductivity masses, averaged over each edge's carriers at 300 K", "program": "The DFT code and BoltzTraP2 26.3.1", "known_error": "Without spin–orbit coupling, masses in compounds of Tl, Pb, Bi, Po or At can be far off, and in our tests on two lead chalcogenides were about four times the measured ones or more."}, "notes": ["A carrier's mass is the harmonic mean over directions.", "The distance to the next band is the least at one k-point, among the states within 0.1 eV of the edge.", "Spin–orbit coupling on its heavy atoms can change the masses markedly.", "Coordinates of k are in the reciprocal axes of the conventional cell.", "The remaining notes are on the crystal's structure and ground state.", "Without spin–orbit coupling, the gap in r²SCAN+rVV10 of a compound of Pb, Bi or Po can be far wider than the real one, as it is in PbTe and Bi₂Te₃.", "With spin–orbit coupling a gap in r²SCAN+rVV10 is usually too narrow, so it needn't be nearer the real one than the gap without."], "structure": {"cell": {"a": 4.23, "b": 14.122, "c": 10.349}, "sites": [["Pb", "4a", 0, 0, 0], ["Pb", "4c", 0, 0.2895, 0.25], ["S", "4c", 0, 0.9122, 0.25], ["Br", "8f", 0, 0.3508, 0.5603]], "relaxed_in": "r²SCAN+rVV10", "starting_structure": "a calculated one, made by putting other elements into a structure from the Materials Project or the Crystallography Open Database and relaxing it with the learned potential PET-OMat"}, "values": {"electron_mass_mₑ": 0.39, "electron_masses_by_direction_mₑ": {"along a": 0.3, "along b": 0.4, "along c": 0.54}, "electron_density_of_states_mass_mₑ": 0.62, "effective_density_of_conduction_states_at_300_K_per_cm3": 1.2e+19, "conduction_bottom_at": "near k = (0, 1, 0.26)", "distance_to_the_next_conduction_band_eV": 0.08, "hole_mass_mₑ": 1.0, "hole_masses_by_direction_mₑ": {"along c": 0.44, "along b": 2.5, "along a": 4.5}, "hole_density_of_states_mass_mₑ": 2.2, "effective_density_of_valence_states_at_300_K_per_cm3": 8e+19, "valence_top_at": "near k = (0.2, 0, 0)", "distance_to_the_next_valence_band_eV": 0.2}, "ground_state": {"method": "r²SCAN+rVV10", "program": "dft", "energy_above_hull_meV_per_atom": 29, "magnetic_order": "none"}, "run_times": {"this_property": ["r²SCAN+rVV10 single point with band energies, 6 runs (10 atoms, 48 k-points): from 6 s (bands at 229 k-points) to 25 s (bands at 320 k-points) on 16 vCPUs, summing to 63 s.", "BoltzTraP2, band interpolation and Boltzmann transport (10 atoms, 4 bands, 722 irreducible k-points): 14 s on 4 vCPUs (Intel Xeon).", "Together these used 18 vCPU-minutes."]}}